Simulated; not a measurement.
{"formula": "TeO3", "space_group": "Pnna", "property": "phonon spectrum", "method": {"name": "harmonic phonons by finite displacements in r²SCAN", "program": "The DFT code for the forces and phonopy 4.13 for the interpolation, with our own scripts for the force constants and sums", "known_error": "In our tests of r²SCAN on insulators without moments, the highest optical frequency at Γ, without any longitudinal shift, was typically 1.3% from the measured one (91 crystals) and the entropy at 298 K 1.2% (62), with nine in ten within about 6 and 4%, but one soft polar mode was 30% too low."}, "notes": ["The force constants are from frozen waves at 8 distinct wavevectors, on a superlattice that is at least 9 Å across.", "The LO–TO splitting is from Born charges and ε∞ found by perturbation theory with r²SCAN.", "The optical frequencies at Γ are without the shift of the longitudinal modes.", "On a superlattice under 10 Å across the displacements may be off by 5% or more, since it has few of the long waves on which they rest.", "The sums over the modes are given whether or not the crystal survives to each temperature, and leave out anharmonicity and thermal expansion.", "An instability between the calculated wavevectors could be missed, as could a weak one to a uniform strain.", "The Debye temperature is that of a Debye spectrum with the same mean frequency, and can lie far from the usual one, which rests on the sound waves.", "The dispersion's lines are in the reciprocal axes of the conventional cell, and run from Γ up to the wave that doubles the primitive cell. A point with * is interpolated, which is least sure for the lowest branches, and can make a real mode imaginary. At ζ = 0 the longitudinal modes have their shift for that direction. On a superlattice under 10 Å across, a low mode with * can be off by half or more, as one was in our test of HfVGe.", "Wavevectors q are in the reciprocal axes of the conventional cell.", "The values leave out spin–orbit coupling.", "The remaining notes are on the crystal's structure and ground state.", "The gap in r²SCAN is typically 20 to 30% too narrow, by our tests."], "structure": {"cell": {"a": 5.141, "b": 4.819, "c": 8.363}, "sites": [["Te", "4c", 0.25, 0, 0.0925], ["O", "4d", 0.1136, 0.25, 0.25], ["O", "8e", 0.065, 0.2133, 0.9266]], "relaxed_in": "r²SCAN", "starting_structure": "a calculated one from the Alexandria database"}, "values": {"has_imaginary_modes": false, "highest_frequency_cm-1": 845, "optical_frequencies_at_gamma_cm-1": [55, 73, 157, 159, 172, 206, 208, 209, 242, 254, 267, 281, 281, 284, 297, 299, 305, 336, 339, 349, 356, 408, 428, 441, 469, 536, 539, 546, 552, 553, 582, 587, 602, 606, 631, 631, 676, 680, 698, 698, 705, 706, 706, 786, 839], "highest_longitudinal_frequency_at_gamma_cm-1": 845, "frequencies_at_zone_boundary_cm-1": {"q = (0, 0, 1/2)": [53, 53, 59, 59, 116, 116, 151, 151, 192, 192, 248, 248, 263, 263, 276, 276, 283, 283, 323, 323, 346, 346, 356, 356, 427, 427, 447, 447, 544, 544, 555, 555, 577, 577, 599, 599, 618, 618, 678, 678, 695, 695, 702, 702, 707, 707, 842, 842], "q = (0, 1/2, 1/2)": [58, 58, 73, 73, 156, 156, 157, 157, 194, 194, 229, 229, 249, 249, 281, 281, 311, 311, 319, 319, 319, 319, 339, 339, 437, 437, 439, 439, 540, 540, 555, 555, 568, 568, 586, 586, 632, 632, 662, 662, 675, 675, 702, 702, 767, 767, 804, 804], "q = (0, 1/2, 0)": [60, 60, 107, 107, 116, 116, 163, 163, 198, 198, 215, 215, 270, 270, 291, 291, 296, 296, 307, 307, 323, 323, 350, 350, 421, 421, 454, 454, 536, 536, 552, 552, 566, 566, 593, 593, 638, 638, 656, 656, 676, 676, 702, 702, 768, 768, 803, 803], "q = (1/2, 0, 1/2)": [63, 63, 75, 75, 157, 157, 185, 185, 191, 191, 241, 241, 247, 247, 261, 261, 287, 287, 300, 300, 324, 324, 341, 341, 425, 425, 475, 475, 530, 530, 554, 554, 595, 595, 597, 597, 634, 634, 686, 686, 691, 691, 703, 703, 706, 706, 810, 810], "q = (1/2, 0, 0)": [64, 64, 96, 96, 150, 150, 163, 163, 192, 192, 245, 245, 253, 253, 256, 256, 284, 284, 309, 309, 323, 323, 347, 347, 420, 420, 483, 483, 518, 518, 566, 566, 574, 574, 612, 612, 627, 627, 688, 688, 689, 689, 702, 702, 715, 715, 806, 806], "q = (1/2, 1/2, 0)": [96, 96, 96, 96, 163, 163, 163, 163, 220, 220, 220, 220, 256, 256, 256, 256, 300, 300, 300, 300, 325, 325, 325, 325, 454, 454, 454, 454, 533, 533, 533, 533, 602, 602, 602, 602, 642, 642, 642, 642, 688, 688, 688, 688, 780, 780, 780, 780], "q = (1/2, 1/2, 1/2)": [97, 97, 113, 113, 143, 143, 176, 176, 201, 201, 232, 232, 253, 253, 262, 262, 290, 290, 300, 300, 313, 313, 353, 353, 433, 433, 466, 466, 525, 525, 548, 548, 588, 588, 614, 614, 637, 637, 643, 643, 686, 686, 691, 691, 780, 780, 781, 781]}, "dispersion_cm-1": {"(ζ, 0, 0)": {"ζ = 0": [0, 0, 0, 55, 73, 157, 171, 172, 206, 208, 209, 242, 254, 267, 281, 281, 285, 297, 299, 305, 336, 339, 349, 356, 408, 441, 469, 489, 536, 539, 546, 552, 553, 587, 602, 606, 618, 631, 676, 680, 698, 698, 705, 706, 706, 732, 786, 839], "ζ = 1/4*": [33, 41, 70, 97, 110, 152, 164, 175, 192, 206, 208, 248, 253, 253, 267, 284, 285, 291, 308, 312, 326, 327, 348, 352, 413, 430, 476, 487, 517, 532, 559, 561, 562, 585, 610, 611, 615, 632, 679, 682, 694, 697, 704, 704, 706, 726, 790, 828], "ζ = 1/2": [64, 64, 96, 96, 150, 150, 163, 163, 192, 192, 245, 245, 253, 253, 256, 256, 284, 284, 309, 309, 323, 323, 347, 347, 420, 420, 483, 483, 518, 518, 566, 566, 574, 574, 612, 612, 627, 627, 688, 688, 689, 689, 702, 702, 715, 715, 806, 806]}, "(0, ζ, 0)": {"ζ = 0": [0, 0, 0, 55, 73, 157, 159, 180, 206, 208, 209, 242, 254, 267, 281, 284, 297, 299, 305, 320, 336, 339, 349, 356, 408, 428, 441, 469, 536, 540, 546, 552, 553, 582, 587, 606, 631, 631, 647, 676, 680, 698, 698, 705, 706, 786, 794, 839], "ζ = 1/4*": [34, 52, 68, 73, 101, 145, 151, 184, 198, 209, 211, 227, 260, 266, 277, 288, 297, 301, 308, 320, 322, 342, 348, 349, 411, 428, 445, 465, 534, 540, 548, 554, 555, 578, 589, 601, 632, 642, 652, 659, 676, 678, 703, 704, 742, 781, 795, 824], "ζ = 1/2": [60, 60, 107, 107, 116, 116, 163, 163, 198, 198, 215, 215, 270, 270, 291, 291, 296, 296, 307, 307, 323, 323, 350, 350, 421, 421, 454, 454, 536, 536, 552, 552, 566, 566, 593, 593, 638, 638, 656, 656, 676, 676, 702, 702, 768, 768, 803, 803]}, "(0, 0, ζ)": {"ζ = 0": [0, 0, 0, 55, 73, 157, 159, 172, 206, 208, 209, 242, 254, 267, 281, 281, 284, 299, 305, 336, 337, 339, 356, 376, 408, 428, 441, 469, 536, 539, 552, 553, 582, 587, 592, 602, 606, 631, 676, 680, 692, 698, 698, 705, 706, 706, 839, 844], "ζ = 1/4*": [32, 32, 60, 60, 70, 147, 164, 166, 175, 205, 240, 244, 253, 272, 277, 277, 281, 298, 309, 335, 340, 342, 355, 368, 415, 433, 437, 462, 538, 546, 550, 555, 580, 582, 594, 604, 608, 627, 676, 679, 693, 697, 699, 704, 706, 706, 840, 844], "ζ = 1/2": [53, 53, 59, 59, 116, 116, 151, 151, 192, 192, 248, 248, 263, 263, 276, 276, 283, 283, 323, 323, 346, 346, 356, 356, 427, 427, 447, 447, 544, 544, 555, 555, 577, 577, 599, 599, 618, 618, 678, 678, 695, 695, 702, 702, 707, 707, 842, 842]}}, "density_of_states": {"bin_width_cm-1": 50, "percent_of_modes": [1, 7, 4, 8, 6, 11, 12, 1, 5, 4, 6, 9, 7, 10, 4, 4, 3]}, "mean_frequency_cm-1": 420, "mean_frequency_by_element_cm-1": {"Te": 251, "O": 476}, "debye_temperature_of_the_mean_frequency_K": 806, "widest_gap_cm-1": 32, "branch_groups": [{"branches": 24, "range_cm-1": [0, 376], "kinetic_energy_percent": {"O": 59, "Te": 41}}, {"branches": 4, "range_cm-1": [408, 489], "kinetic_energy_percent": {"O": 77, "Te": 23}}, {"branches": 20, "range_cm-1": [515, 845], "kinetic_energy_percent": {"O": 94}}], "zero_point_energy_meV_per_atom": 78.1, "vibrational_free_energy_meV_per_atom": {"50 K": 78, "100 K": 77, "200 K": 69, "298 K": 56, "600 K": -20, "1000 K": -174}, "vibrational_entropy_J_per_K_mol_atoms": {"50 K": 1.1, "100 K": 3.8, "200 K": 10.4, "298 K": 16.5, "600 K": 30.7, "1000 K": 42.7}, "isochoric_heat_capacity_J_per_K_mol_atoms": {"50 K": 2.2, "100 K": 6.2, "200 K": 13.1, "298 K": 17.5, "600 K": 22.5, "1000 K": 24.0}, "isochoric_specific_heat_at_298_K_J_per_g_K": 0.399, "mean_on_site_force_constant_N_per_m": {"Te": 701, "O": 253}, "rms_displacement_along_one_axis_at_298_K_Å": {"Te": 0.065, "O": 0.086}, "rms_displacement_along_one_axis_at_0_K_Å": {"Te": 0.03, "O": 0.055}, "rms_displacement_by_axis_at_298_K_Å": {"Te": {"a": 0.061, "b": 0.073, "c": 0.062}, "O": {"a": 0.08, "b": 0.092, "c": 0.087}}}, "measured": ["Measured on TeO3 (R-3c): standard entropy 63.48 J/(mol K), or 15.87 J/(K·mol of atoms) (298 K).", "Measured on TeO3 (R-3c): standard entropy 63.48 J/(mol K) (298 K)."], "ground_state": {"method": "r²SCAN", "program": "dft", "energy_above_hull_meV_per_atom": 42, "magnetic_order": "none"}, "notes_on_the_results": {"notes": ["The zone's boundary is listed only where a wave doubles the cell. The softest mode there has 70% of its kinetic energy on Te and 30% on O. O moves furthest.", "The remaining notes are on the crystal's structure and ground state.", "The crystal lies 42 meV per atom above another structure of this formula, a measured one (COD 7035629) in space group R-3c."]}, "run_times": {"this_property": ["r²SCAN single point (16 atoms, 128 k-points): 16 s on 4 vCPUs (AMD EPYC).", "r²SCAN single point, 58 runs: from 9 s (16 atoms, 128 k-points) to 47 s (32 atoms, 64 k-points) on 16 vCPUs, summing to 21 min.", "r²SCAN DFPT permittivity and Born charges with their ground state (16 atoms, 72 k-points, further k-points of its own for the field's response): 54 s on 16 vCPUs (AMD EPYC).", "phonopy, phonon spectrum and thermal properties from given force constants (16 atoms): 6 s on 4 vCPUs (Intel Xeon).", "phonopy, phonon density of states from given force constants (16 atoms): 3 s on 4 vCPUs (Intel Xeon).", "phonopy, phonon dispersion from given force constants (16 atoms): 2 s on 4 vCPUs (Intel Xeon).", "Together these used 5.8 vCPU-hours."]}}